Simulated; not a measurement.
{"material": "amorphous Ti₆₉Nb₁₉Bi₁₂ oxide", "nominal_atomic_percent": {"Bi": 3.95, "Nb": 6.26, "O": 67.05, "Ti": 22.73}, "how_its_cells_were_made": "The learned potential PET-MAD-S 1.6 cooled 6 melts of about 99 atoms (starting temperature 2900 to 3300 K) at 64 to 73 K/ps, with its pressure corrected to DFT's, to 45% of their starting temperature, and then to 300 K in a few ps. VASP, in r²SCAN+rVV10 without spin, then relaxed each glass's atoms and volume at 0 K. Springs kept the hot anions from pairing. So fast a quench leaves more disorder than a real glass has, and the composition may really crystallise or unmix.", "cell": "Number 1 of 6. One cell's values scatter about the glass's.", "atoms_in_the_cell": {"Bi": 4, "Nb": 6, "O": 67, "Ti": 23}, "structure": {"method": "A learned potential's quench, last relaxed in r²SCAN+rVV10 by our DFT code.", "cubic_cell_side_angstrom": 10.743, "positions_angstrom": {"Bi": [[2.97, 4.1, 4.53], [1.45, 2.41, 7.37], [9.56, 3.67, 4.7], [0.56, 9.11, 7.9]], "Nb": [[7.55, 7.51, 2.7], [5.34, 0.95, 0.87], [8.31, 9.51, 0.09], [2.81, 2.68, 10.67], [10.7, 3.8, 1.29], [6.16, 2.14, 3.83]], "O": [[1.18, 2.24, 1.36], [4.99, 8.25, 6.7], [8.64, 9.11, 2.1], [0.09, 7.53, 1.94], [1.18, 3.9, 10.45], [9.56, 0.3, 0.42], [9.28, 1.63, 5.52], [3.35, 0.97, 1.39], [7.94, 5.93, 2.09], [8.17, 4.01, 8.8], [0.8, 5.81, 5.21], [1.75, 6.47, 10.68], [7.49, 9.63, 9.24], [5.27, 8.03, 9.18], [4.22, 10.39, 5.32], [4.79, 2.39, 10.52], [7.03, 8.03, 0.65], [5.36, 0.28, 2.87], [0.83, 2.57, 5.19], [4.72, 6.28, 0.85], [3.56, 8.7, 3.78], [10.51, 0.24, 2.8], [2.28, 8.53, 6.61], [7.22, 3.66, 4.3], [3.44, 8.66, 1.05], [9.95, 5.4, 0.24], [4.52, 2.51, 4.69], [7.41, 7.39, 7.2], [3.37, 3.81, 1.48], [3.19, 3.93, 9.16], [7.07, 9.27, 4.44], [3.22, 6.17, 8.05], [6.47, 4.65, 6.56], [1.98, 0.36, 3.88], [7.22, 0.52, 0.85], [9.21, 7.58, 3.99], [3.0, 1.06, 7.02], [2.64, 9.04, 9.08], [9.0, 3.03, 0.63], [5.14, 4.99, 3.21], [0.67, 4.66, 7.9], [6.46, 4.64, 0.23], [10.04, 7.92, 6.53], [0.91, 10.61, 6.07], [2.59, 6.37, 3.02], [4.83, 10.39, 10.44], [9.84, 8.51, 10.26], [9.58, 9.95, 4.75], [4.38, 5.35, 5.63], [6.43, 1.06, 5.5], [7.82, 6.34, 9.62], [5.47, 10.65, 7.75], [5.66, 5.52, 8.67], [1.04, 8.49, 4.05], [5.93, 2.68, 2.02], [7.84, 1.06, 3.38], [9.86, 2.68, 2.82], [7.88, 9.76, 6.68], [7.07, 6.72, 4.65], [2.82, 3.79, 6.62], [1.38, 10.03, 0.85], [0.3, 4.95, 2.69], [2.37, 1.09, 9.77], [0.59, 6.99, 8.53], [5.62, 7.98, 2.82], [9.08, 5.42, 6.66], [5.09, 2.77, 7.53]], "Ti": [[2.54, 9.63, 5.04], [5.27, 9.58, 3.98], [3.91, 7.46, 2.16], [6.02, 6.7, 10.22], [7.5, 5.5, 7.86], [6.11, 5.23, 4.84], [0.19, 0.78, 4.74], [4.73, 1.19, 6.68], [10.19, 9.05, 3.18], [0.93, 6.64, 3.52], [8.89, 1.3, 1.74], [8.19, 4.61, 10.45], [0.07, 7.06, 0.17], [1.85, 5.38, 9.15], [2.97, 10.06, 10.53], [3.7, 7.92, 7.85], [8.04, 0.21, 5.21], [10.72, 6.09, 6.88], [6.36, 9.09, 7.81], [8.31, 8.09, 5.75], [4.55, 4.48, 7.48], [5.06, 4.42, 1.49], [1.62, 0.57, 2.04]]}}, "density": {"method": "The volume that VASP's r²SCAN+rVV10 gave after the learned potential's quench.", "known_error": "It was 4% from the measured density (root mean square) in 45 oxide glasses and dense films.", "g_per_cm3": 4.78}, "thermal_conductivity": {"method": "Calculated by the harmonic theory of Allen and Feldman, in r²SCAN+rVV10 without spin, by our plane-wave PAW DFT code. That relaxed the cell's atoms again at its volume, to 0.003 eV/Å, and found its force constants by perturbation theory, at 500 eV and Γ. They were interpolated to 4×4×4 wavevectors, with the long-ranged forces of the Born charges. A mode's diffusivity sums its couplings to the others by the heat flux, and we gave that sum's delta function a Gaussian's standard deviation of 1.2 meV, which is four spacings of the lower half of the modes. The modes have Bose–Einstein statistics, and the structure is frozen at every temperature. Anharmonicity, the long free paths of sound waves, any electrons' heat and a film's interfaces are left out.", "known_error": "It usually reads low, and it failed its check on films. For about 55 bulk oxide glasses at room temperature, it gave a median 0.8 of the measured value, and 0.65 to 1.1 for eight in ten. About a quarter of those were measured as diffusivities, which we multiplied by our own heat capacities. For 19 oxide and nitride films the median was 0.8 too, but that range was 0.5 to 1.6, and it predicted the changes between one laboratory's films no better than assuming none. In–Zn and In–Ga–Zn oxides read 0.45 to 0.75, and no oxide of Hf or Zr could be checked. Other temperatures are nearly unchecked, and the cold values can be much lower still, as Si₃N₄'s was at 100 K.", "at_300_k_w_per_m_k": 0.96, "along_x_y_and_z_at_300_k_w_per_m_k": [0.982, 0.906, 0.991], "by_temperature_w_per_m_k": {"100 K": 0.421, "150 K": 0.624, "200 K": 0.774, "250 K": 0.882, "300 K": 0.96, "400 K": 1.06, "500 K": 1.11, "600 K": 1.15}}, "dielectric_response": {"method": "Perturbation theory in r²SCAN+rVV10 by our DFT code, on a shifted 2×2×2 mesh, with the ions' part from the harmonic modes at Γ. One soft mode can dominate that part in a cell.", "known_error": "These weren't themselves checked against measurements. In 356 oxide cells both constants were a median 2% above those of a method in VASP, whose static constant erred by about 25% against measured oxides. That one was 1.6 to 1.8 times too high for five of nine films with much La or Zr, and only 0.4 to 0.6 of the four highest measured constants, those of Nb₂O₅, SrTa₂O₆, LaLuO₃ and a bismuth borate.", "electronic_dielectric_constant": 5.32, "static_dielectric_constant": 28.0, "mean_born_charges_e": {"Bi": 4.47, "Nb": 6.03, "O": -2.6, "Ti": 5.23}}, "run_times": ["r²SCAN+rVV10 relaxation, perturbation theory with a field and Allen–Feldman sums in our DFT code (100 atoms): 601 s on 16 vCPUs (AMD EPYC)."]}